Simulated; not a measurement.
{"formula": "Na2Li8U11W2O44", "space_group": "P-1", "property": "orbital make-up of the electronic states", "method": {"name": "r²SCAN, with Löwdin's projections of the states", "program": "our DFT code", "known_error": "In our tests on 61 crystals, our DFT code and VASP agreed within 0.05 eV on a centre and 1 point on a share nine times in ten, but another choice of orbitals often changes a share by 10 to 60% of itself, and typically moves a centre by 0.1 eV, or by 0.3 for an early metal's d and 0.7 for a metal's p."}, "notes": ["Our DFT code projects the states on free atoms' orbitals, made orthogonal by Löwdin's method, and our own script averages over energy, so counts and shares are approximate.", "A shell's centre is the mean energy of the middle 80% of its filled states, over all its element's atoms, and its marks are the means around their 10% and 90% points. Its count includes its share of the bonds, so a formally empty shell has one too.", "What a shell has below the lowest energy that is counted, as in the 2s bands of N, O and F, is left out, so its count can be short.", "Energies are from the valence-band top, and states are counted down to −12 eV. A shell may have gaps between its marks, so its centre is a mean and needn't be a level. Weight in a distant band can pull a mark far out, and the centre too.", "In reality the 5f states of U are much changed by spin–orbit coupling and by correlation, which are left out, so their figures are only a rough guide.", "The shares of the highest filled and the lowest empty state are means over any states that are degenerate with them. Those within 0.3 eV can differ, since a flatter band nearby can outweigh that state.", "The rest of the states lies in shells that aren't named, such as most elements' outer s, or in no orbital, as between the atoms. Most metals' empty p shells aren't projected on, so their neighbours' counts and shares take in part of that weight.", "The d shell of U is wide enough to take in part of the neighbours' states, so its weight in the filled states can be too high.", "These states are calculated without spin–orbit coupling, which would split W 5d.", "The remaining notes are on the crystal's structure and ground state.", "Where empty 5f levels set the gap, that in r²SCAN can be far narrower than a hybrid functional's, and we haven't tested it against measurement.", "With spin–orbit coupling a gap in r²SCAN is usually too narrow, so it needn't be nearer the real one than the gap without."], "caution": "The crystal's structure or ground state is in some doubt; see the notes after the results.", "values": {"filled_shells": {"U 6d": {"electrons_per_atom": 1.7, "centre_eV": -3.55, "lower_mark_eV": -4.9, "upper_mark_eV": -2.1}, "U 5f": {"electrons_per_atom": 2.5, "centre_eV": -2.03, "lower_mark_eV": -3.5, "upper_mark_eV": -0.6}, "W 5d": {"electrons_per_atom": 3.1, "centre_eV": -4.52, "lower_mark_eV": -5.3, "upper_mark_eV": -2.8}, "O 2p": {"electrons_per_atom": 4.5, "centre_eV": -2.53, "lower_mark_eV": -4.4, "upper_mark_eV": -0.9}}, "shares_within_0.3_eV_of_the_valence_band_top_percent": {"O 2p": 70, "U 5f": 20, "the rest": 9}, "shares_within_0.3_eV_of_the_conduction_band_bottom_percent": {"U 5f": 97, "O 2p": 2, "U 6d": 1}, "shares_of_the_highest_filled_state_percent": {"O 2p": 69, "U 5f": 21, "the rest": 10}, "shares_of_the_lowest_empty_state_percent": {"U 5f": 98, "O 2p": 2}}, "structure": {"cell": {"a": 6.942, "b": 11.235, "c": 12.112, "alpha": 99.46, "beta": 106.24, "gamma": 90.15}, "sites": [["Na", "2i", 0.4915, 0.1963, 0.0065], ["Li", "2i", 0.0141, 0.644, 0.9803], ["Li", "2i", 0.2292, 0.3796, 0.5155], ["Li", "2i", 0.2931, 0.7706, 0.489], ["Li", "2i", 0.318, 0.0694, 0.5008], ["U", "1a", 0, 0, 0], ["U", "2i", 0.1941, 0.6443, 0.7197], ["U", "2i", 0.2062, 0.2696, 0.7334], ["U", "2i", 0.2796, 0.8561, 0.2406], ["U", "2i", 0.2885, 0.2185, 0.2553], ["U", "2i", 0.3035, 0.5437, 0.2776], ["W", "2i", 0.2163, 0.9573, 0.7235], ["O", "2i", 0.0244, 0.8365, 0.7218], ["O", "2i", 0.0283, 0.0786, 0.7269], ["O", "2i", 0.1376, 0.7121, 0.309], ["O", "2i", 0.1383, 0.5066, 0.1262], ["O", "2i", 0.1487, 0.3887, 0.3278], ["O", "2i", 0.1477, 0.8083, 0.0802], ["O", "2i", 0.1611, 0.2222, 0.0973], ["O", "2i", 0.1639, 0.651, 0.5649], ["O", "2i", 0.195, 0.2146, 0.579], ["O", "2i", 0.1982, 0.4486, 0.6876], ["O", "2i", 0.2159, 0.0264, 0.1756], ["O", "2i", 0.212, 0.9932, 0.937], ["O", "2i", 0.2153, 0.935, 0.5779], ["O", "2i", 0.2239, 0.6559, 0.877], ["O", "2i", 0.2313, 0.3102, 0.889], ["O", "2i", 0.4002, 0.9178, 0.3976], ["O", "2i", 0.4091, 0.1939, 0.4058], ["O", "2i", 0.408, 0.8448, 0.7824], ["O", "2i", 0.4119, 0.0895, 0.7881], ["O", "2i", 0.4545, 0.6938, 0.228], ["O", "2i", 0.4664, 0.5908, 0.4265], ["O", "2i", 0.4719, 0.3788, 0.2521]], "relaxed_in": "r²SCAN", "starting_structure": "a calculated one from the Materials Project"}, "ground_state": {"method": "r²SCAN", "program": "our DFT code", "energy_above_hull_meV_per_atom": 0, "magnetic_order": "none"}, "notes_on_the_results": {"notes": ["The remaining notes are on the crystal's structure and ground state.", "The ground state's band edges weren't searched for again with spin–orbit coupling, so its gap with that may be too wide."]}, "run_times": {"this_property": ["Our DFT code, r²SCAN single point with density of states (67 atoms, 36 k-points, 225-point k-mesh for the density of states): 10 min on 16 vCPUs (AMD EPYC)."]}}